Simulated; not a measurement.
{"formula": "LaNiC2", "space_group": "Amm2", "property": "vacancy", "of": {"defect": "La vacancy", "charge": 0}, "method": {"name": "r²SCAN supercell, relaxed in a fixed cell", "program": "dft", "known_error": "In 25 pure metals the vacancy's energy was 0.3 eV from the measured one on average and up to 1.1 eV off; no alloy or metallic compound was checked, and of magnetic compounds only two oxides, whose O vacancies were 0.3 and 0.9 eV too high."}, "notes": ["It is in a supercell of 64 atoms that repeats every 10.1 Å.", "In the compound the chemical potential of La is at most its element's, and wherever it is lower, the vacancy costs less by as much."], "values": {"formation_energy_with_its_atom_put_in_its_element_eV": 3.33, "the_same_with_no_atom_moved_eV": 3.74, "element_as": "double hcp La (space group P6_3/mmc)", "change_of_net_moment_muB": 0.0}, "structure": {"cell": {"a": 4.012, "b": 4.535, "c": 6.115}, "sites": [["La", "2a", 0, 0, 0], ["Ni", "2b", 0.5, 0, 0.389], ["C", "4e", 0.5, 0.1495, 0.6986]], "relaxed_in": "r²SCAN", "starting_structure": "a calculated one from the Materials Project"}, "ground_state": {"method": "r²SCAN", "program": "dft", "energy_above_hull_meV_per_atom": 0, "magnetic_order": "none"}, "notes_on_the_results": {"notes": ["Relaxing moves the nearest atoms: 8 C by 0.08 Å outwards on average; 6 Ni by 0.03 Å outwards on average.", "A learned potential (PET-OMat) gave DFT its first guess, and found no other low minimum by pushing the atoms around this vacancy."]}, "run_times": {"this_property": ["The learned potential PET-OMat, relaxations of a supercell with a vacancy (63 atoms, 1 defect position): 45 s on 16 vCPUs (AMD EPYC).", "r²SCAN relaxation in a fixed cell, 2 runs (3×3×3 k-mesh): 46 s (63 atoms, 5 steps) and 55 s (64 atoms, 4 steps) on 16 vCPUs (Intel Xeon).", "r²SCAN single point, 4 runs (63 atoms): from 60 s (3×3×3 k-mesh) to 3.5 min (192 k-points) on 16 vCPUs (Intel Xeon), summing to 7.5 min.", "r²SCAN single point, 2 runs (4 atoms): 9 s (432 k-points) and 32 s (3,072 k-points) on 4 vCPUs (Intel Xeon).", "Together these used 2.7 vCPU-hours.", "Its runs, timed or not, include those on the perfect crystal, but not any shared ones behind its element's energy."]}}